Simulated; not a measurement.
{"formula": "Cu2ZnGa", "space_group": "Pmmn", "property": "orbital make-up of the electronic states", "method": {"name": "r²SCAN, with Löwdin's projections of the states", "program": "our DFT code", "known_error": "In our tests on 61 crystals, our DFT code and VASP agreed within 0.05 eV on a centre and 1 point on a share nine times in ten, but another choice of orbitals often changes a share by 10 to 60% of itself, and typically moves a centre by 0.1 eV, or by 0.3 for an early metal's d and 0.7 for a metal's p."}, "notes": ["Our DFT code projects the states on free atoms' orbitals, made orthogonal by Löwdin's method, and our own script averages over energy, so counts and shares are approximate.", "A shell's centre is the mean energy of the middle 80% of its filled states, over all its element's atoms, and its marks are the means around their 10% and 90% points. Its count includes its share of the bonds, so a formally empty shell has one too.", "In our tests against measurement (in arXiv:1505.05245 and arXiv:2007.11150), r²SCAN put the d states of Zn and Cd 1.6 to 3.2 eV too high.", "Energies are from the Fermi level, and states are counted down to −12 eV, or −17 for Zn 3d, Ga 4s and Ga 4p. A shell may have gaps between its marks, so its centre is a mean and needn't be a level. Weight in a distant band can pull a mark far out, and the centre too.", "Densities of states are of both spins, and are converged to about 5%, except beside narrow peaks and in dips. Those at the Fermi level are averaged over about 0.1 eV, so beside a steep edge they take in its tail.", "The rest of the states lies in shells that aren't named, such as most elements' outer s, or in no orbital, as between the atoms. Most metals' empty p shells aren't projected on, so their neighbours' counts and shares take in part of that weight."], "values": {"filled_shells": {"Cu 3d": {"electrons_per_atom": 9.8, "centre_eV": -3.58, "lower_mark_eV": -4.8, "upper_mark_eV": -2.6}, "Zn 3d": {"electrons_per_atom": 10.0, "centre_eV": -7.97, "lower_mark_eV": -8.2, "upper_mark_eV": -7.4}, "Ga 4s": {"electrons_per_atom": 1.4, "centre_eV": -7.27, "lower_mark_eV": -10.3, "upper_mark_eV": -1.7}, "Ga 4p": {"electrons_per_atom": 3.2, "centre_eV": -4.01, "lower_mark_eV": -8.2, "upper_mark_eV": -0.7}}, "states_at_the_fermi_level_per_eV_per_atom": 0.22, "mean_states_per_eV_per_atom_in_ranges_from_the_fermi_level": {"−1.5 to 0 eV": 0.3, "−0.3 to 0 eV": 0.23, "0 to 0.3 eV": 0.21, "0 to 1.5 eV": 0.18}, "shares_at_the_fermi_level_percent": {"Ga 4p": 42, "Cu 3d": 18, "Ga 4s": 7, "Zn 3d": 1, "the rest": 32}, "states_at_the_fermi_level_per_eV_per_atom_of_its_element": {"Cu 3d": 0.078, "Zn 3d": 0.009, "Ga 4s": 0.062, "Ga 4p": 0.37}}, "structure": {"origin_choice": 2, "cell": {"a": 4.203, "b": 5.388, "c": 4.52}, "sites": [["Cu", "4e", 0.25, 0.0007, 0.1738], ["Zn", "2a", 0.25, 0.25, 0.6834], ["Ga", "2b", 0.25, 0.75, 0.6873]], "relaxed_in": "r²SCAN", "starting_structure": "a calculated one from the Alexandria database"}, "ground_state": {"method": "r²SCAN", "program": "our DFT code", "energy_above_hull_meV_per_atom": 23, "magnetic_order": "none"}, "notes_on_the_results": {"notes": ["Within 1.5 eV of the Fermi level the density of states, per eV and atom and averaged over about 0.1 eV, is highest (0.36) at the lower end of that range. Within 1.5 eV of the Fermi level it is lowest (0.15) at +1.25 eV."]}, "run_times": {"this_property": ["Our DFT code, r²SCAN single point with density of states (8 atoms, 504 k-points, 2,880-point k-mesh for the density of states): 22 s on 16 vCPUs (AMD EPYC)."]}}